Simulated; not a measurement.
{"formula": "Ca2CuO2Cl2", "space_group": "I4/mmm", "property": "lattice thermal conductivity", "of": {"temperature_K": 300}, "method": {"name": "the phonons' Boltzmann equation with three-phonon, four-phonon and isotope scattering but none by spins, and wave-like tunnelling between branches, on forces from r²SCAN", "program": "The DFT code, phono3py 4.13 and FourPhonon 1.3, with our own scripts for the force constants", "known_error": "In our test of r²SCAN near 300 K on 7 crystals with such strongly damped phonons, it was typically a factor of 1.4 from the measured value, and mostly too low. None of those was a metal or a magnet, or held hydrogen."}, "notes": ["The conductivity is a mean over directions, for the perfect lattice as it is at 0 K, whether or not that survives to this temperature.", "The force constants were fitted to the forces in 50 randomly displaced supercells, with Born charges found by perturbation theory with PBEsol+U, on the crystal as relaxed in that, with a U of 7 eV on Cu.", "The strongest bonds set the cubic forces' share, which says little of a loosely held atom.", "The carriers' medians are weighted by the heat that each mode carries, and that of the free path needn't be the product of the other two. These medians follow whichever modes still carry the heat, so more scattering can raise them.", "The carriers' speed along a direction is only its part that way, and the figures that name no direction are of the mean.", "Branches are counted from the lowest at each wavevector.", "The phonons' mesh has 1,350 wavevectors, and a listed mode's share of the heat is that of all its equivalent wavevectors together. The modes nearest Γ also stand for the longer waves that the mesh misses, so their shares, and those of the lowest frequencies, depend on the mesh.", "Tunnelling between branches is in the conductivity, and is left out of the shares of the heat and of the medians.", "The heat capacity and the diffusivity too are the vibrations' alone.", "Wavevectors q are in the reciprocal axes of the conventional cell.", "The remaining notes are on the crystal's structure and ground state.", "r²SCAN can choose the wrong magnetic order, or give one to a crystal that really has none."], "caution": "Some of these results are doubtful; see the notes after them.", "values": {"conductivity_W_per_m_K": 2.6, "conductivity_by_axis_W_per_m_K": {"a": 3.5, "b": 3.5, "c": 1.0}, "isotopically_pure_conductivity_W_per_m_K": 2.7, "conductivity_in_100_nm_grains_W_per_m_K": 2.3, "conductivity_by_axis_within_one_100_nm_grain_W_per_m_K": {"a": 3.0, "b": 3.0, "c": 0.93}, "frequency_below_which_heat_is_carried_in_100_nm_grains_cm-1": {"50%": 93, "90%": 391}, "percent_of_heat_by_the_lowest_three_branches_in_100_nm_grains": 58, "lattice_thermal_diffusivity_mm2_per_s": 1.2, "isochoric_heat_capacity_MJ_per_m3_K": 2.27, "heat_carriers": {"median_free_path_nm": 5.5, "median_speed_km_per_s": 3.2, "median_lifetime_ps": 1.8, "percent_of_heat_capacity_that_carries_half_the_heat": 2.4}, "heat_carriers_along_the_best_direction": {"median_speed_km_per_s": 2.8, "median_lifetime_ps": 1.8, "percent_of_heat_capacity_that_carries_half_the_heat": 1.5}, "heat_carriers_along_the_worst_direction": {"median_speed_km_per_s": 1.6, "median_lifetime_ps": 1.6, "percent_of_heat_capacity_that_carries_half_the_heat": 1.3}, "frequency_below_which_heat_is_carried_cm-1": {"50%": 82, "90%": 318}, "percent_of_heat_by_frequency_cm-1": {"0 to 100": 58, "100 to 200": 21, "200 to 300": 9, "300 to 400": 3, "400 to 500": 1, "500 to 600": 6, "over 600": 1}, "percent_of_heat_by_branch": {"1": 17, "2": 22, "3": 24, "4": 4, "5": 3, "6": 1, "7 to 21": 29}, "modes_that_carry_the_most_heat": [{"branch": 3, "at": "q = (1/15, 0, 0)", "equivalent_wavevectors": 4, "frequency_cm-1": 40, "speed_km_per_s": 6.8, "lifetime_ps": 14, "percent_of_heat": 5.0}, {"branch": 3, "at": "q = (1/15, 0, 1/3)", "equivalent_wavevectors": 8, "frequency_cm-1": 48, "speed_km_per_s": 6.2, "lifetime_ps": 6.4, "percent_of_heat": 3.8}, {"branch": 2, "at": "q = (1/15, 0, 0)", "equivalent_wavevectors": 4, "frequency_cm-1": 25, "speed_km_per_s": 4.2, "lifetime_ps": 21, "percent_of_heat": 2.9}, {"branch": 2, "at": "q = (1/15, 0, 1/3)", "equivalent_wavevectors": 8, "frequency_cm-1": 32, "speed_km_per_s": 3.7, "lifetime_ps": 9.9, "percent_of_heat": 2.2}, {"branch": 3, "at": "q = (1/15, 1/15, 1/3)", "equivalent_wavevectors": 8, "frequency_cm-1": 64, "speed_km_per_s": 6.1, "lifetime_ps": 3.7, "percent_of_heat": 1.9}, {"branch": 3, "at": "q = (1/15, 1/15, 0)", "equivalent_wavevectors": 4, "frequency_cm-1": 57, "speed_km_per_s": 6.4, "lifetime_ps": 5.5, "percent_of_heat": 1.5}, {"branch": 1, "at": "q = (1/15, 0, 0)", "equivalent_wavevectors": 4, "frequency_cm-1": 17, "speed_km_per_s": 2.9, "lifetime_ps": 21, "percent_of_heat": 1.4}, {"branch": 2, "at": "q = (1/15, 1/15, 0)", "equivalent_wavevectors": 4, "frequency_cm-1": 32, "speed_km_per_s": 3.8, "lifetime_ps": 13, "percent_of_heat": 1.3}], "heat_capacity_weighted_anharmonic_linewidth_percent_of_frequency": 6.5, "cubic_forces_at_classical_thermal_displacements_percent_of_harmonic": 17, "four_phonon_percent_of_heat_carrying_phonons_scattering": 12, "tunnelling_percent_of_conductivity": 13}, "structure": {"cell": {"a": 3.843, "c": 15.279}, "sites": [["Ca", "4e", 0, 0, 0.3978], ["Cu", "2a", 0, 0, 0], ["O", "4c", 0, 0.5, 0], ["Cl", "4e", 0, 0, 0.1804]], "relaxed_in": "r²SCAN", "starting_structure": "a measured one from the Crystallography Open Database"}, "ground_state": {"method": "r²SCAN", "program": "dft", "energy_above_hull_meV_per_atom": 0, "magnetic_order": "antiferromagnetic"}, "notes_on_the_results": {"notes": ["The forces are those of the antiferromagnetic state that was calculated, at 0 K. Its spins then have less symmetry than the crystal, so the fit averages the force constants over their domains, and misses the harmonic forces by 1.0%. Heat that the spins carry is left out, and so is their scattering of phonons. That scattering would lower the lattice's part, above all where the spins are disordered. In our test at 300 K, MnF₂, MnO and MnTe, and NiO and Fe₂O₃ with a U, came out at 0.7 to 1.4 times their measured conductivities, but Cr₂O₃ at 3.4 times.", "The conductivity would be 13% higher without four-phonon scattering, and 2% lower in the relaxation-time approximation.", "Our own correction for the longest sound waves, which phono3py's mesh samples poorly, gives 8% of the conductivity.", "The grains' walls are taken to scatter every phonon. The conductivity in grains includes 0.34 W/(m K) of tunnelling, which was calculated again with the walls' scattering added to the modes' widths. The values by axis within one grain include tunnelling.", "Tunnelling isn't calculated again for the mean values without four-phonon scattering and with one isotope of each element, but is held at 0.34 W/(m K).", "By the fitted force constants, the lowest optical mode at Γ is 114 cm⁻¹, moving the atoms mostly perpendicular to c, with 68% of its kinetic energy on Cl and 20% on Cu; and the lowest mode of the waves that double the cell, at q = (1/2, 1/2, 0), is 34 cm⁻¹, moving the atoms mostly perpendicular to c, with 100% of its kinetic energy on O. Under 40 cm⁻¹ the fit can be off by tens of cm⁻¹, and can hide a weak instability. A mode can be low because its atoms are heavy, so these shares needn't show which atom is held most loosely. But a separate calculation by frozen waves gave 11 cm⁻¹ for the lowest mode of the waves that double the cell. So at least one of the two calculations is off there, and the conductivity may be too.", "At 300 K its phonons are strongly damped. Heat then also shifts their frequencies, which is left out, and can change the value by a third or more.", "In its harmonic spectrum, by frozen waves, a mode at Γ or on the zone's boundary is too soft, beside the calculation's noise, to be sure of its frequency or that it's real.", "The remaining notes are on the crystal's structure and ground state.", "Without a U, the gap in r²SCAN of a compound with moments on an open d shell can be several times too narrow."]}, "run_times": {"this_property": ["Drawing of randomly displaced supercells: 1 s on 4 vCPUs (AMD EPYC).", "r²SCAN single point, 52 runs (spin-polarised): from 16 s (56 atoms, 6 k-points) to 51 s (70 atoms, 12 k-points) on 16 vCPUs (AMD EPYC), summing to 25 min.", "r²SCAN single point, 2 runs (56 atoms, spin-polarised): 19 s (2×2×2 k-mesh) and 33 s (12 k-points) on 16 vCPUs (AMD EPYC).", "PBEsol+U single point, 5 runs (14 atoms, spin-polarised): from 9 s (24 k-points, light settings) to 27 s (200 k-points) on 4 vCPUs (AMD EPYC), summing to 67 s.", "PBEsol+U search for the lowest filling of the orbitals, 2 runs (14 atoms, 15 k-points, spin-polarised, light settings): 5 to 7 s each on 4 vCPUs (AMD EPYC).", "PBEsol+U relaxation (14 atoms, 36 k-points, spin-polarised, 7 steps): 26 s on 4 vCPUs (AMD EPYC).", "PBEsol+U single point with band energies, 2 runs (14 atoms, 200 k-points, spin-polarised): 12 s (bands at 51 k-points) and 14 s (bands at 68 k-points) on 16 vCPUs (AMD EPYC).", "PBEsol+U single point with band energies (14 atoms, 200 k-points, bands at 10 k-points, spin-polarised): 27 s on 4 vCPUs (AMD EPYC).", "PBEsol+U DFPT permittivity and Born charges with their ground state (14 atoms, 75 k-points, 768-point k-mesh for the field's response in a reduced basis, spin-polarised): 4.9 min on 16 vCPUs (AMD EPYC).", "phono3py and FourPhonon, phonon Boltzmann transport with three-phonon scattering and randomly sampled four-phonon processes, after a fit of force constants to given forces (7 atoms, 1,350 three-phonon q-points): 3.2 min on 16 vCPUs (AMD EPYC).", "Together these used 9.4 vCPU-hours."]}}